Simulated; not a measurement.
{"material": "amorphous SiO₂/largely crystalline HfO₂ with an oxide layer of 50% B and 50% Y", "family": "dipole layers between amorphous silica and largely crystalline hafnia", "design": {"dopant": "B", "codopant": "Y", "share": 50}, "added_cations_1e14_per_cm2": {"B": 3.63, "Y": 3.63}, "method": "Learned potentials made this structure. NEP89 quenched the two films, and PET-MAD relaxed them, and then, with every mass set to 25 u, melted the middle of the stack at 5000 K, held it at 3200 K for 4.5 ps, cooled it to 1400 K in 9 ps and then to 100 K, and relaxed it. r²SCAN at 500 eV (PAW, Γ point, dipole correction) then relaxed it for up to 12 steps, towards 0.12 eV/Å. Atoms tagged 0 stayed where the potentials put them, and those tagged 2 moved as one body. The undoped stacks' and crystalline oxides' values were calculated beforehand in the DFT code, with the same PAW files. A threshold shift is the vacuum step of a blank, which is the same stack with a layer of HfO₂, less this stack's.", "check_against_measurements": "This method missed its check: for six elements, differences between mean shifts were 0.32 V off, where 0.25 was allowed and predicting no change gives 0.44. That supports a large change's direction, and not its size. The other quantities are unchecked. No measured shift was compared for B. Measured with Y alone, in other stacks: −0.14 V for 0.1 nm of its oxide, and −0.22 V for 0.7 nm (Zheng et al., IEEE Transactions on Electron Devices, 2022).", "limits": "There is no silicon channel, gate metal or fixed charge, and the layer was put at the interface by hand. The potentials have no explicit long-range electrostatics. PET-MAD's energies favour large dipoles more than r²SCAN's do, so it probably exaggerates differences between layers. The slab's free faces can set its gap. The melt's height is fixed by an assumed volume for each oxide, which the added thickness mostly repeats.", "note": "This is one small glass. Its step scatters from glass to glass by 0.6 to 1.2 V, depending on the layer, so only the mean of many is a prediction. A state's shares are as the DFT code divides it among the atoms, and another division would give other shares.", "zero_of_the_shifts": "The blank only adds HfO₂ to HfO₂, which should shift nothing, yet its vacuum step lies 0.26 ± 0.05 V from that of the stack with no layer, for an unknown cause. So the zero of these shifts is unsure by about that much, and those from the blank were mostly more negative than the measured ones. This layer's mean shift is negative from the blank and positive from the stack with no layer, so the calculation doesn't show which way it moves a threshold.", "threshold_shift_of_all_cells_V": {"mean": -0.194, "standard_error": 0.08, "cells": 128, "mean_from_the_stack_with_no_layer": 0.071}, "r2SCAN": {"vacuum_step_hafnia_less_silica_eV": -2.395, "slab_gap_eV": 2.535, "highest_filled_state_shares": {"O": 0.94, "Si": 0.06, "Hf": 0.0, "B": 0.0, "Y": 0.0}, "lowest_empty_state_shares": {"O": 0.39, "Si": 0.0, "Hf": 0.61, "B": 0.0, "Y": 0.0}, "threshold_shift_V": 0.981, "largest_force_left_eV_per_angstrom": 0.093, "dopants": {"B": {"effective_coordination_number": 2.95, "oxygen_bond_angstrom": 1.372, "share_of_its_oxygens_on_Si": 0.36, "share_of_its_oxygens_on_Hf": 0.45}, "Y": {"effective_coordination_number": 5.18, "oxygen_bond_angstrom": 2.263, "share_of_its_oxygens_on_Si": 0.43, "share_of_its_oxygens_on_Hf": 0.52}}, "Si_O_Si_bridges": 41, "oxygens_on_one_Si": 14, "O_O_bonds": 0}, "structure_from_the_learned_potentials": {"cell_angstrom": [10.5, 10.5, 29.0], "elements": "O O O O O Si Si O Si Si Si O Si Si O O O Si O Si Si O O Si Si Si O O O O O Si O O O O O O O O Si O O O Si O O O O O O O O Si O O O Si Si O Si Si Si O Si O Si O O O O O Hf O O O Hf O Hf O O O O O O O Hf O O O Hf Hf O O O O Hf O O O O O O Hf Hf O Hf O Hf O O Hf O O Hf Hf O O Hf O Hf O Hf O Hf O Hf O O Hf O Hf O O Hf O O O O O O O Hf Hf O B O O O O O O O O Y B Y O Y B B Y O O", "tags": "10101100000011110010110100110001001100111010000101011100101101001011011021122222121211221221222121211111111222211122211221121112221212122121121111111111111111111111", "positions_angstrom": [[3.372, 6.38, 12.686], [6.463, 9.793, 5.422], [8.653, 4.614, 10.998], [7.145, 3.904, 5.803], [6.502, 4.684, 12.517], [8.915, 1.933, 8.536], [5.062, 9.721, 6.26], [4.737, 3.018, 6.346], [2.286, 0.317, 6.34], [1.471, 7.931, 7.609], [6.609, 5.971, 8.695], [3.157, 4.156, 8.076], [2.696, 4.961, 12.345], [0.15, 3.971, 13.619], [1.317, 8.004, 9.222], [5.828, 2.492, 13.83], [5.326, 6.929, 8.321], [5.747, 4.28, 6.538], [3.431, 3.95, 13.367], [3.699, 2.698, 7.536], [0.749, 8.525, 10.633], [4.989, 2.927, 11.225], [3.79, 0.089, 5.704], [6.117, 3.084, 12.373], [8.681, 3.822, 6.371], [6.807, 9.943, 8.689], [0.356, 10.067, 10.561], [4.48, 8.558, 11.838], [4.597, 8.189, 6.15], [6.177, 4.528, 8.089], [0.676, 4.201, 8.715], [4.111, 1.952, 10.292], [8.748, 3.639, 7.991], [8.982, 10.395, 5.483], [1.099, 4.946, 12.775], [6.658, 6.077, 10.282], [1.889, 9.407, 7.051], [8.011, 6.479, 7.974], [9.505, 2.184, 10.089], [7.57, 1.009, 8.763], [2.089, 4.107, 9.348], [4.516, 2.015, 8.755], [7.474, 2.368, 11.776], [9.978, 0.842, 7.699], [9.97, 1.032, 6.083], [5.452, 10.163, 7.799], [8.366, 7.775, 5.66], [2.515, 2.45, 10.184], [2.732, 6.909, 7.356], [1.855, 8.362, 11.812], [0.962, 0.732, 5.476], [6.108, 10.352, 12.77], [4.251, 0.445, 10.863], [3.188, 7.98, 12.62], [9.45, 2.54, 5.724], [2.49, 1.681, 7.213], [8.121, 6.809, 12.344], [7.912, 9.303, 6.001], [5.36, 9.86, 11.45], [6.418, 9.504, 10.193], [9.066, 6.73, 6.715], [7.467, 5.578, 11.559], [4.341, 6.862, 7.011], [4.889, 5.607, 6.106], [8.778, 8.617, 14.631], [9.337, 5.275, 6.033], [8.83, 3.062, 11.295], [9.384, 8.617, 13.124], [0.046, 7.358, 7.045], [2.646, 4.876, 10.703], [9.98, 2.923, 12.467], [7.828, 9.237, 7.635], [9.53, 9.397, 22.038], [5.696, 1.854, 16.268], [5.434, 7.344, 18.387], [0.142, 0.647, 21.759], [6.861, 7.646, 23.129], [5.71, 2.397, 23.568], [4.27, 2.395, 22.049], [2.902, 9.388, 23.511], [6.193, 0.143, 18.802], [0.458, 5.897, 23.574], [9.84, 7.837, 15.635], [5.71, 5.9, 23.568], [2.929, 8.156, 17.59], [7.842, 8.436, 17.682], [6.862, 4.147, 23.134], [2.9, 5.891, 23.522], [10.433, 7.619, 18.39], [0.143, 4.145, 21.762], [9.527, 2.397, 22.041], [1.882, 7.775, 19.292], [2.864, 0.645, 21.563], [5.39, 4.145, 21.752], [2.901, 2.387, 23.527], [3.067, 8.364, 14.208], [9.528, 5.897, 22.037], [3.712, 9.319, 19.915], [0.458, 2.394, 23.578], [4.064, 2.36, 19.925], [9.312, 2.483, 19.92], [8.987, 9.482, 19.898], [6.943, 2.686, 19.063], [4.782, 9.316, 18.121], [0.055, 2.446, 18.168], [6.874, 5.88, 19.441], [3.133, 7.194, 15.795], [5.391, 7.643, 21.743], [4.273, 5.893, 22.048], [2.868, 7.633, 21.563], [8.149, 2.4, 23.506], [10.004, 5.832, 16.291], [7.308, 7.942, 14.724], [4.477, 5.676, 19.852], [1.61, 7.642, 23.148], [1.608, 4.142, 23.154], [8.118, 4.147, 21.549], [4.838, 6.113, 15.79], [6.567, 7.229, 16.402], [8.118, 0.651, 21.549], [6.858, 0.647, 23.132], [1.909, 5.798, 19.188], [2.525, 0.631, 19.552], [8.149, 9.397, 23.499], [5.24, 2.075, 18.158], [1.158, 9.786, 19.111], [7.966, 0.787, 19.466], [2.865, 4.134, 21.57], [0.459, 9.394, 23.575], [4.275, 9.393, 22.04], [1.033, 1.1, 16.855], [1.61, 0.643, 23.15], [9.631, 4.175, 17.805], [0.146, 7.647, 21.754], [8.217, 4.281, 19.403], [5.71, 9.397, 23.562], [8.15, 5.901, 23.501], [1.516, 2.435, 19.554], [8.12, 7.645, 21.546], [9.385, 5.827, 19.978], [8.017, 5.934, 16.788], [5.388, 0.647, 21.747], [2.931, 4.101, 19.199], [8.561, 7.587, 19.315], [5.352, 9.069, 16.229], [9.16, 7.682, 12.143], [9.935, 7.62, 11.039], [1.525, 6.121, 16.0], [3.722, 0.597, 17.933], [2.805, 1.947, 15.393], [9.129, 0.956, 17.878], [9.703, 4.803, 14.619], [0.909, 2.889, 14.54], [8.611, 10.115, 15.253], [4.534, 3.626, 15.23], [1.926, 2.092, 16.493], [0.949, 1.368, 11.289], [2.028, 1.292, 13.14], [10.023, 9.567, 17.224], [1.951, 2.021, 14.226], [5.551, 6.265, 19.25], [6.391, 0.256, 14.833], [4.293, 3.797, 17.696], [1.803, 3.259, 17.212]]}, "structure_after_r2SCAN": {"cell_angstrom": [10.5, 10.5, 29.0], "elements": "O O O O O Si Si O Si Si Si O Si Si O O O Si O Si Si O O Si Si Si O O O O O Si O O O O O O O O Si O O O Si O O O O O O O O Si O O O Si Si O Si Si Si O Si O Si O O O O O Hf O O O Hf O Hf O O O O O O O Hf O O O Hf Hf O O O O Hf O O O O O O Hf Hf O Hf O Hf O O Hf O O Hf Hf O O Hf O Hf O Hf O Hf O Hf O O Hf O Hf O O Hf O O O O O O O Hf Hf O B O O O O O O O O Y B Y O Y B B Y O O", "tags": "10101100000011110010110100110001001100111010000101011100101101001011011021122222121211221221222121211111111222211122211221121112221212122121121111111111111111111111", "positions_angstrom": [[3.153, 6.486, 12.887], [6.463, 9.793, 5.422], [8.606, 4.596, 10.824], [7.145, 3.904, 5.803], [6.559, 4.682, 12.484], [8.906, 1.928, 8.501], [5.062, 9.721, 6.26], [4.737, 3.018, 6.346], [2.286, 0.317, 6.34], [1.471, 7.931, 7.609], [6.609, 5.971, 8.695], [3.157, 4.156, 8.076], [2.586, 5.05, 12.305], [0.032, 4.043, 13.565], [1.393, 8.013, 9.209], [5.821, 2.485, 13.686], [5.326, 6.929, 8.321], [5.747, 4.28, 6.538], [3.352, 4.01, 13.261], [3.699, 2.698, 7.536], [0.686, 8.579, 10.517], [4.974, 3.018, 11.152], [3.79, 0.089, 5.704], [6.133, 3.107, 12.256], [8.681, 3.822, 6.371], [6.807, 9.943, 8.689], [0.356, 10.128, 10.412], [4.314, 8.544, 11.665], [4.597, 8.189, 6.15], [6.177, 4.528, 8.089], [0.676, 4.201, 8.715], [4.091, 2.003, 10.277], [8.748, 3.639, 7.991], [8.982, 10.395, 5.483], [0.989, 4.98, 12.684], [6.608, 6.111, 10.28], [1.889, 9.407, 7.051], [8.011, 6.479, 7.974], [9.508, 2.177, 10.042], [7.564, 1.006, 8.763], [2.088, 4.17, 9.336], [4.516, 2.015, 8.755], [7.443, 2.353, 11.637], [9.978, 0.842, 7.699], [9.97, 1.032, 6.083], [5.452, 10.163, 7.799], [8.366, 7.775, 5.66], [2.521, 2.559, 10.194], [2.732, 6.909, 7.356], [1.67, 8.364, 11.792], [0.962, 0.732, 5.476], [6.017, 10.257, 12.684], [4.201, 0.497, 10.851], [3.044, 8.092, 12.549], [9.45, 2.54, 5.724], [2.49, 1.681, 7.213], [8.221, 6.752, 12.242], [7.912, 9.303, 6.001], [5.261, 9.831, 11.356], [6.369, 9.481, 10.166], [9.066, 6.73, 6.715], [7.486, 5.567, 11.482], [4.341, 6.862, 7.011], [4.889, 5.607, 6.106], [8.737, 8.625, 14.328], [9.337, 5.275, 6.033], [8.803, 3.07, 11.202], [9.327, 8.708, 12.824], [0.046, 7.358, 7.045], [2.637, 5.028, 10.672], [9.878, 2.977, 12.43], [7.828, 9.237, 7.635], [9.264, 9.391, 21.606], [5.594, 1.862, 16.046], [5.531, 7.48, 18.212], [-0.123, 0.641, 21.327], [6.596, 7.641, 22.698], [5.444, 2.391, 23.137], [4.005, 2.389, 21.617], [2.636, 9.383, 23.079], [6.017, 0.138, 18.486], [0.192, 5.892, 23.143], [9.811, 7.856, 15.316], [5.445, 5.894, 23.137], [2.92, 8.026, 17.243], [7.794, 8.663, 17.216], [6.597, 4.142, 22.703], [2.635, 5.886, 23.091], [10.273, 7.507, 17.921], [-0.122, 4.14, 21.33], [9.262, 2.392, 21.609], [1.826, 7.699, 18.945], [2.599, 0.64, 21.132], [5.125, 4.139, 21.321], [2.636, 2.382, 23.096], [3.0, 8.624, 14.09], [9.263, 5.892, 21.606], [3.505, 9.298, 19.516], [0.193, 2.389, 23.146], [3.802, 2.341, 19.535], [9.109, 2.492, 19.503], [8.828, 9.454, 19.455], [6.8, 2.661, 18.688], [4.623, 9.337, 17.77], [-0.146, 2.471, 17.844], [6.498, 5.678, 19.263], [3.115, 7.148, 15.406], [5.126, 7.638, 21.311], [4.008, 5.887, 21.616], [2.602, 7.627, 21.131], [7.884, 2.395, 23.075], [10.063, 5.977, 16.232], [7.338, 7.818, 14.454], [4.104, 5.898, 19.408], [1.345, 7.637, 22.716], [1.343, 4.136, 22.722], [7.852, 4.141, 21.118], [4.845, 6.117, 15.553], [6.512, 7.311, 16.129], [7.852, 0.645, 21.118], [6.593, 0.642, 22.7], [1.587, 5.728, 18.798], [2.268, 0.6, 19.106], [7.884, 9.392, 23.067], [5.076, 2.076, 17.901], [1.004, 9.623, 18.736], [7.824, 0.755, 19.034], [2.6, 4.129, 21.138], [0.194, 9.389, 23.144], [4.009, 9.388, 21.609], [1.058, 1.102, 16.739], [1.345, 0.637, 22.718], [9.518, 4.194, 17.403], [-0.12, 7.642, 21.322], [7.982, 4.35, 18.909], [5.445, 9.391, 23.13], [7.884, 5.895, 23.07], [1.273, 2.39, 19.27], [7.855, 7.639, 21.115], [9.153, 5.828, 19.572], [7.935, 6.12, 17.098], [5.123, 0.641, 21.315], [2.686, 4.087, 18.815], [8.323, 7.54, 18.808], [5.321, 9.03, 15.926], [9.134, 7.709, 11.909], [9.841, 7.673, 10.766], [1.496, 6.101, 15.732], [3.567, 0.58, 17.572], [2.753, 2.012, 15.234], [8.998, 0.986, 17.449], [9.605, 4.894, 14.562], [0.823, 2.949, 14.457], [8.551, 10.121, 14.924], [4.515, 3.659, 15.054], [1.891, 2.128, 16.33], [0.909, 1.427, 11.169], [1.936, 1.354, 13.028], [9.916, 9.56, 16.9], [1.868, 2.098, 14.1], [5.338, 6.316, 18.968], [6.378, 0.343, 14.645], [4.191, 3.83, 17.403], [1.713, 3.314, 17.016]]}, "run_times": ["melt and quench of 2 cells with the learned potential PET-MAD, 64 runs (164 atoms): 2,114 to 5,485 s each on 4 vCPUs (AMD EPYC, Intel Xeon).", "r²SCAN relaxation, 128 runs (164 atoms): 118 to 1,173 s each on 16 vCPUs (AMD EPYC, Intel Xeon).", "HSE06 single point, 4 runs (164 atoms): 602 to 1,145 s each on 16 vCPUs (Intel Xeon)."]}